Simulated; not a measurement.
{"series": "Ar through openings in monolayer 1H-MoSe₂", "what_changes": "the opening", "about": "These values are gathered from the members' own records, and the series may have further members that aren't given here. A pair of members is compared in the methods that have both. The methods disagree on it if two put it in opposite orders, each by more than any stated margin, and it's otherwise too close to tell if one is within that margin. Signs are counted likewise. A percentage is null where the mean size is within the margin. Agreement between methods doesn't show that they're right.", "quantities": [{"quantity": "the highest saddle on the lowest way through that was found, over the free gas and the empty sheet (negative where it's no barrier to a molecule that comes from the gas), in eV", "methods_and_checks": ["Plane-wave PAW DFT in VASP 6.6.1, on a neutral, free-standing sheet. r²SCAN+rVV10 (in TaS₂ and NbS₂, rev-vdW-DF2) relaxed the minima and paths, which the learned potential PET-MAD-S 1.6 proposed, and the other functionals are single points at its structures. Energies are static, with no zero-point terms. This kind missed four of its five marks against measurements, in r²SCAN+rVV10, one of them only for want of two rates. The barriers out of bilayer silica's cage for Ar, Kr and Xe are 1% under, 11% over and 22% over those that we infer from release temperatures on Ru (Zhong et al., Adv. Funct. Mater. 29, 1806583), so their rise from Ar to Xe is 57% too steep. Ten wells on graphene are 19% deeper in all than values scaled from graphite's, and neon's twice as deep. Three wells' heights are within 4%. Of twelve measured limits on rates through perfect sheets, ten are met, and for two we have no rate. We found no measured barrier for a known vacancy, boundary or hole, so those are unchecked. The search can miss a lower path or minimum. Eight random cases were searched again, harder and from another seed: seven gave the same within 2 meV, and one a top 16% higher. In cells 1.8 times as large, three cases on graphene and h-BN had tops and wells within 7%. The other functionals are at the main one's lattice constant, so part of their spread is strain. In graphene and h-BN, RPBE gains about 0.8 eV for each Å by which the sheet's bonds lengthen in all, which can be most of a low barrier, and rev-vdW-DF2 a third of that. On the chalcogenides that turns the relaxations' noise into up to 0.01 eV, or all of helium's well. "], "members": [{"member": "O in place of one Se of the upper face", "note": "In r²SCAN+rVV10 the cell's moment at the top isn't that of the empty sheet and the free gas, so the top and any rate assume that the spin changes freely on the way.", "r²SCAN+rVV10": 8.5, "HSE06+D3(BJ)": 8.04, "rev-vdW-DF2": 8.34, "RPBE+D3(0)": 8.85}, {"member": "no defect", "r²SCAN+rVV10": 11.08, "HSE06+D3(BJ)": 11.15, "rev-vdW-DF2": 10.48, "RPBE+D3(0)": 11.21}, {"member": "one Mo vacancy", "note": "In r²SCAN+rVV10 the cell's moment at the top isn't that of the empty sheet and the free gas, so the top and any rate assume that the spin changes freely on the way.", "r²SCAN+rVV10": 3.94, "HSE06+D3(BJ)": 3.73, "rev-vdW-DF2": 3.76, "RPBE+D3(0)": 4.13}, {"member": "one Se vacancy in the upper face", "r²SCAN+rVV10": 8.04, "HSE06+D3(BJ)": 7.53, "rev-vdW-DF2": 7.88, "RPBE+D3(0)": 8.48}, {"member": "a vacancy of one Mo and three of its Se neighbours (cut from the upper face)", "note": "At the path's start one of the sheet's atoms has gone over to its other face, so the well there is of another form of the opening, and isn't given. The path's images include that atom's move, which the gas needn't cause.", "r²SCAN+rVV10": 3.25, "HSE06+D3(BJ)": 2.91, "rev-vdW-DF2": 3.39, "RPBE+D3(0)": 3.6}], "agreement": {"margin": 0.05, "all methods": {"on_each_member's_sign": {"agree": 5, "disagree": 0}, "on_each_pair's_order": {"agree": 10, "disagree": 0}}, "HSE06+D3(BJ) against r²SCAN+rVV10": {"on_each_member's_sign": {"agree": 5, "disagree": 0}, "on_each_pair's_order": {"agree": 10, "disagree": 0}, "mean_difference": -0.29, "mean_absolute_difference_as_percent_of_the_mean_size": 4.6, "mean_absolute_difference_in_changes_between_members_as_percent_of_their_mean_size": 7.0}, "rev-vdW-DF2 against r²SCAN+rVV10": {"on_each_member's_sign": {"agree": 5, "disagree": 0}, "on_each_pair's_order": {"agree": 10, "disagree": 0}, "mean_difference": -0.192, "mean_absolute_difference_as_percent_of_the_mean_size": 3.6, "mean_absolute_difference_in_changes_between_members_as_percent_of_their_mean_size": 7.4}, "RPBE+D3(0) against r²SCAN+rVV10": {"on_each_member's_sign": {"agree": 5, "disagree": 0}, "on_each_pair's_order": {"agree": 10, "disagree": 0}, "mean_difference": 0.292, "mean_absolute_difference_as_percent_of_the_mean_size": 4.2, "mean_absolute_difference_in_changes_between_members_as_percent_of_their_mean_size": 3.9}}}, {"quantity": "the lowest unbonded minimum that was found at the opening before any hump of the way through, from above, over the free gas and the empty sheet (negative where it binds), in eV", "methods_and_checks": ["Plane-wave PAW DFT in VASP 6.6.1, on a neutral, free-standing sheet. r²SCAN+rVV10 (in TaS₂ and NbS₂, rev-vdW-DF2) relaxed the minima and paths, which the learned potential PET-MAD-S 1.6 proposed, and the other functionals are single points at its structures. Energies are static, with no zero-point terms. This kind missed four of its five marks against measurements, in r²SCAN+rVV10, one of them only for want of two rates. The barriers out of bilayer silica's cage for Ar, Kr and Xe are 1% under, 11% over and 22% over those that we infer from release temperatures on Ru (Zhong et al., Adv. Funct. Mater. 29, 1806583), so their rise from Ar to Xe is 57% too steep. Ten wells on graphene are 19% deeper in all than values scaled from graphite's, and neon's twice as deep. Three wells' heights are within 4%. Of twelve measured limits on rates through perfect sheets, ten are met, and for two we have no rate. We found no measured barrier for a known vacancy, boundary or hole, so those are unchecked. The search can miss a lower path or minimum. Eight random cases were searched again, harder and from another seed: seven gave the same within 2 meV, and one a top 16% higher. In cells 1.8 times as large, three cases on graphene and h-BN had tops and wells within 7%. The other functionals are at the main one's lattice constant, so part of their spread is strain. In graphene and h-BN, RPBE gains about 0.8 eV for each Å by which the sheet's bonds lengthen in all, which can be most of a low barrier, and rev-vdW-DF2 a third of that. On the chalcogenides that turns the relaxations' noise into up to 0.01 eV, or all of helium's well. "], "members": [{"member": "O in place of one Se of the upper face", "r²SCAN+rVV10": -0.16, "HSE06+D3(BJ)": -0.197, "rev-vdW-DF2": -0.155, "RPBE+D3(0)": -0.15}, {"member": "no defect", "r²SCAN+rVV10": -0.089, "HSE06+D3(BJ)": -0.133, "rev-vdW-DF2": -0.085, "RPBE+D3(0)": -0.093}, {"member": "one Mo vacancy", "r²SCAN+rVV10": -0.089, "HSE06+D3(BJ)": -0.124, "rev-vdW-DF2": -0.085, "RPBE+D3(0)": -0.091}, {"member": "one Se vacancy in the upper face", "r²SCAN+rVV10": -0.152, "HSE06+D3(BJ)": -0.197, "rev-vdW-DF2": -0.135, "RPBE+D3(0)": -0.142}, {"member": "a vacancy of one Mo and three of its Se neighbours (cut from the upper face)", "note": "At the path's start one of the sheet's atoms has gone over to its other face, so the well there is of another form of the opening, and isn't given. The path's images include that atom's move, which the gas needn't cause."}], "agreement": {"margin": 0.02, "all methods": {"on_each_member's_sign": {"agree": 4, "disagree": 0}, "on_each_pair's_order": {"agree": 4, "disagree": 0, "too_close_to_tell": 2}}, "HSE06+D3(BJ) against r²SCAN+rVV10": {"on_each_member's_sign": {"agree": 4, "disagree": 0}, "on_each_pair's_order": {"agree": 4, "disagree": 0, "too_close_to_tell": 2}, "mean_difference": -0.0403, "mean_absolute_difference_as_percent_of_the_mean_size": 32.9, "mean_absolute_difference_in_changes_between_members_as_percent_of_their_mean_size": 13.4}, "rev-vdW-DF2 against r²SCAN+rVV10": {"on_each_member's_sign": {"agree": 4, "disagree": 0}, "on_each_pair's_order": {"agree": 4, "disagree": 0, "too_close_to_tell": 2}, "mean_difference": 0.0075, "mean_absolute_difference_as_percent_of_the_mean_size": 6.1, "mean_absolute_difference_in_changes_between_members_as_percent_of_their_mean_size": 14.5}, "RPBE+D3(0) against r²SCAN+rVV10": {"on_each_member's_sign": {"agree": 4, "disagree": 0}, "on_each_pair's_order": {"agree": 4, "disagree": 0, "too_close_to_tell": 2}, "mean_difference": 0.0035, "mean_absolute_difference_as_percent_of_the_mean_size": 5.3, "mean_absolute_difference_in_changes_between_members_as_percent_of_their_mean_size": 19.6}}}]}